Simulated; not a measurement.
{"formula": "Ag2CdO4", "space_group": "I4_1/amd", "property": "Seebeck coefficient against doping and temperature", "of": {"carriers": "holes"}, "method": {"name": "Boltzmann equation at a constant relaxation time, on r²SCAN's bands with spin–orbit coupling", "program": "The DFT code and BoltzTraP2 26.3.1", "known_error": "In our tests on 18 doped crystals with gaps under 1 eV in r²SCAN, it missed 76 measured coefficients by 24 μV/K in the median, and nine in ten by under 100."}, "notes": ["BoltzTraP2 interpolated the bands from 149 k-points that symmetry leaves distinct, and misses further points near the edges by about 2 meV.", "Each mass is that of one parabolic band with as many holes and the same conductivity or Seebeck coefficient. Those are of the holes alone, and count the undoped crystal's own among them.", "The values without an axis are for grains of all orientations side by side.", "While one sign of carrier conducts, the coefficient depends on how the relaxation time changes with energy, and not on its length. The second set of values has scattering in proportion to the density of states, which in doped crystals missed measurements by more, nearly always falling short, and sometimes had the wrong sign.", "Doping only moves the Fermi level in the static crystal's bands, which is crude at 10²¹ per cm³. Phonon drag and polarons are left out, and whether the crystal can be so doped or so heated isn't calculated.", "The remaining notes are on the crystal's structure and ground state.", "The gap of an oxide of Zn, Cd, In or tetravalent Sn in r²SCAN is often half the real one."], "caution": "Some of these results are doubtful; see the notes after them.", "values": {"net_doping_per_cm3": [1e+18, 1e+19, 1e+20, 1e+21], "seebeck_coefficient_microvolt_per_K": {"300 K": [753, 555, 358, 172], "600 K": [591, 629, 434, 238], "900 K": [-170, 145, 451, 268]}, "seebeck_coefficient_with_scattering_by_density_of_states_microvolt_per_K": {"300 K": [683, 485, 294, 133], "600 K": [184, 583, 397, 208], "900 K": [-414, -233, 392, 245]}, "seebeck_coefficient_by_axis_microvolt_per_K": {"a": {"300 K": [746, 548, 351, 166], "600 K": [385, 622, 431, 236], "900 K": [-364, -105, 437, 271]}, "c": {"300 K": [760, 562, 365, 177], "600 K": [807, 634, 436, 239], "900 K": [579, 600, 463, 265]}}, "conductivity_over_relaxation_time_1e18_per_ohm_m_s": {"300 K": [0.01, 0.1, 1.0, 10], "600 K": [0.012, 0.097, 0.97, 9.6], "900 K": [0.2, 0.2, 0.91, 8.8]}, "conductivity_over_relaxation_time_by_axis_1e18_per_ohm_m_s": {"a": {"300 K": [0.0073, 0.073, 0.72, 6.8], "600 K": [0.0092, 0.065, 0.65, 6.3], "900 K": [0.24, 0.19, 0.61, 5.8]}, "c": {"300 K": [0.017, 0.17, 1.7, 17], "600 K": [0.018, 0.16, 1.6, 16], "900 K": [0.13, 0.21, 1.5, 15]}}, "undoped_seebeck_coefficient_microvolt_per_K": {"600 K": -264, "900 K": -204}, "undoped_seebeck_coefficient_with_scattering_by_density_of_states_microvolt_per_K": {"600 K": -607, "900 K": -427}, "undoped_seebeck_coefficient_by_axis_microvolt_per_K": {"a": {"600 K": -517, "900 K": -385}, "c": {"600 K": 707, "900 K": 571}}, "undoped_conductivity_over_relaxation_time_1e18_per_ohm_m_s": {"600 K": 0.0087, "900 K": 0.21}, "undoped_conductivity_over_relaxation_time_by_axis_1e18_per_ohm_m_s": {"a": {"600 K": 0.01, "900 K": 0.25}, "c": {"600 K": 0.0054, "900 K": 0.12}}, "undoped_carriers_of_each_sign_per_cm3": {"600 K": 2.9e+17, "900 K": 7.1e+18}, "fermi_level_below_the_valence_band_top_eV": {"300 K": [-0.15, -0.09, -0.03, 0.04], "600 K": [-0.37, -0.25, -0.13, 0.0], "900 K": [-0.45, -0.4, -0.25, -0.06]}, "conductivity_mass_in_electron_masses": {"300 K": [2.7, 2.7, 2.7, 2.8], "600 K": [2.9, 2.9, 2.9, 3.0], "900 K": [3.2, 3.2, 3.2, 3.2]}, "seebeck_mass_in_electron_masses": {"300 K": [7.5, 7.5, 7.5, 7.5], "600 K": [6.8, 6.8, 6.8, 6.6], "900 K": [5.8, 5.8, 5.8, 5.7]}, "highest_power_factor_over_relaxation_time_1e10_W_per_m_K2_s": {"300 K": 30, "600 K": 54, "900 K": 63}, "doping_at_that_power_factor_per_cm3": {"300 K": 1e+21, "600 K": 1e+21, "900 K": 1e+21}, "seebeck_coefficient_at_that_power_factor_microvolt_per_K": {"300 K": 172, "600 K": 238, "900 K": 268}, "gap_of_these_bands_eV": 0.82}, "structure": {"origin_choice": 2, "cell": {"a": 5.91, "c": 11.531}, "sites": [["Ag", "8c", 0, 0, 0], ["Cd", "4b", 0, 0.25, 0.375], ["O", "16h", 0, 0.02, 0.7554]], "relaxed_in": "r²SCAN", "starting_structure": "a calculated one from the Materials Project"}, "ground_state": {"method": "r²SCAN", "program": "dft", "energy_above_hull_meV_per_atom": 117, "magnetic_order": "none"}, "notes_on_the_results": {"notes": ["The undoped crystal's own electrons and holes change the coefficient by 10 μV/K or more up to 10¹⁸ per cm³ at 600 K and up to 10²⁰ at 900 K, and the second set's often at heavier doping and lower temperature too. Those values, of which some even have their sign reversed, hang on the gap, and on giving electrons and holes the same relaxation time. r²SCAN usually makes a gap too narrow. HSE06 gives these bands a gap of 1.99 eV.", "The bands have a gap of 0.82 eV, against a gap of 0.82 eV without spin–orbit coupling.", "Within 0.3 eV of their top, the valence bands have maxima at Γ (one valley, shared by 2 bands), at Γ (one valley, 0.06 eV lower) and at Γ (one valley, 0.09 eV lower).", "The undoped values hang on the gap, and the coefficient above all on the assumption that electrons and holes have the same relaxation time. At 300 K the gap is too wide for the sums to give them.", "The highest power factor is sought among the dopings of 10¹⁷ to 10²¹ per cm³ that give the coefficient the carriers' own sign, and leave the Fermi level within 0.5 eV of the gap. At 300, 600 and 900 K it is still rising at one of those limits.", "The remaining notes are on the crystal's structure and ground state.", "The crystal lies 117 meV per atom above another structure of this formula, one built by analogy with a form of Cu₂CdO₄, in space group I4_1/a."]}, "run_times": {"this_property": ["r²SCAN+SOC single point with band energies, 3 runs (14 atoms, 5×5×5 k-mesh): from 8 s (bands at 28 k-points) to 52 s (bands at 134 k-points) on 16 vCPUs, summing to 69 s.", "BoltzTraP2, band interpolation and Boltzmann transport (14 atoms, 14 bands, 149 irreducible k-points): 7 s on 4 vCPUs (Intel Xeon).", "BoltzTraP2, band interpolation and search for valleys (14 atoms, 14 bands, 149 irreducible k-points): 3 s on 4 vCPUs (Intel Xeon).", "Together these used 19 vCPU-minutes."]}}